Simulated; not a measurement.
{"formula": "Er2Au5F21", "space_group": "P-1", "property": "Mössbauer parameters", "of": {"nucleus": "197Au"}, "method": {"name": "r²SCAN", "program": "our DFT code", "known_error": "Those of linear gold(I) were 11 to 38% too small, and those of square-planar gold(III) up to 1.9 mm/s off, most of all where the measured one is near zero."}, "notes": ["Spin–orbit coupling is left out, which can move the gradients at and beside Au. In our tests it moved some heavy elements' by next to nothing, and Bi's in Bi₂Se₃ by over half.", "The remaining notes are on the crystal's structure and ground state.", "Er is calculated as trivalent, with its 4f electrons held in the core, so their moment and levels are left out. Its PAW file is pslibrary's, regenerated with an added f projector that was set by agreement with VASP.", "The gap in r²SCAN is usually too narrow, but the 4f levels that are left out, above all Pr's and Tb's, can really lie inside a wide gap, and make the real one narrower still.", "With spin–orbit coupling a gap in r²SCAN is usually too narrow, so it needn't be nearer the real one than the gap without.", "The ground state's values with spin–orbit coupling are our DFT code's without it, plus the changes that VASP finds in r²SCAN, since our DFT code can't add it with our PAW files that hold 4f electrons in the core."], "caution": "The crystal's structure or ground state is in some doubt; see the notes after the results.", "structure": {"cell": {"a": 7.8, "b": 8.969, "c": 11.773, "alpha": 89.11, "beta": 87.16, "gamma": 87.37}, "sites": [["Er", "2i", 0.1641, 0.183, 0.9969], ["Er", "2i", 0.1763, 0.3134, 0.4948], ["Au", "2i", 0.058, 0.507, 0.7881], ["Au", "2i", 0.0609, 0.9808, 0.7004], ["Au", "2i", 0.3167, 0.7199, 0.4049], ["Au", "2i", 0.3369, 0.7769, 0.0938], ["Au", "2i", 0.477, 0.7485, 0.7607], ["F", "1a", 0, 0, 0], ["F", "1g", 0, 0.5, 0.5], ["F", "2i", 0.0047, 0.1449, 0.4214], ["F", "2i", 0.0711, 0.3967, 0.0876], ["F", "2i", 0.082, 0.1237, 0.1878], ["F", "2i", 0.0735, 0.7235, 0.3747], ["F", "2i", 0.0954, 0.3861, 0.3106], ["F", "2i", 0.0984, 0.7322, 0.0727], ["F", "2i", 0.1443, 0.1111, 0.812], ["F", "2i", 0.201, 0.4135, 0.6679], ["F", "2i", 0.2052, 0.3965, 0.8904], ["F", "2i", 0.2041, 0.0859, 0.5903], ["F", "2i", 0.29, 0.7154, 0.8672], ["F", "2i", 0.3194, 0.7411, 0.6427], ["F", "2i", 0.3242, 0.9705, 0.0156], ["F", "2i", 0.3355, 0.5063, 0.4446], ["F", "2i", 0.3068, 0.9232, 0.3578], ["F", "2i", 0.3417, 0.2111, 0.3539], ["F", "2i", 0.3577, 0.5914, 0.1745], ["F", "2i", 0.3728, 0.2448, 0.1109], ["F", "2i", 0.4262, 0.1843, 0.8837], ["F", "2i", 0.4428, 0.2687, 0.5647]], "relaxed_in": "r²SCAN", "starting_structure": "a measured one from the Crystallography Open Database"}, "values": {"sites": {"Au1": {"isomer_shift_mm_per_s": null, "quadrupole_splitting_mm_per_s": -2.8, "Vzz_1e21_V_per_m2": -26.2, "asymmetry": 0.25, "Vzz_axis": "at 87° to its shortest bond (to F)"}, "Au2": {"isomer_shift_mm_per_s": null, "quadrupole_splitting_mm_per_s": -2.96, "Vzz_1e21_V_per_m2": -27.9, "asymmetry": 0.03, "Vzz_axis": "at 88° to its shortest bond (to F)"}, "Au3": {"isomer_shift_mm_per_s": null, "quadrupole_splitting_mm_per_s": -2.69, "Vzz_1e21_V_per_m2": -25.1, "asymmetry": 0.23, "Vzz_axis": "at 90° to its shortest bond (to F)"}, "Au4": {"isomer_shift_mm_per_s": null, "quadrupole_splitting_mm_per_s": -2.37, "Vzz_1e21_V_per_m2": -22.1, "asymmetry": 0.25, "Vzz_axis": "at 87° to its shortest bond (to F)"}, "Au5": {"isomer_shift_mm_per_s": null, "quadrupole_splitting_mm_per_s": -1.78, "Vzz_1e21_V_per_m2": -16.7, "asymmetry": 0.16, "Vzz_axis": "at 89° to its shortest bond (to F)"}}}, "ground_state": {"method": "r²SCAN", "program": "our DFT code", "energy_above_hull_meV_per_atom": 0, "magnetic_order_without_4f_moments": "none"}, "notes_on_the_results": {"notes": ["The parameters are for atoms at rest. Velocities are for the γ ray of 77.3 keV. The splitting has the sign of eQVzz, for the ground level's tabulated quadrupole moment Q of +547 mb (Stone, IAEA, INDC(NDS)-0833, 2021). A site's number counts its element's sites in the structure's order.", "At Au1 the isomer shift comes out as −1.05 mm/s.", "At Au2 the isomer shift comes out as −1.17 mm/s.", "At Au3 the isomer shift comes out as −0.94 mm/s.", "At Au4 the isomer shift comes out as −0.75 mm/s.", "At Au5 the isomer shift comes out as −0.47 mm/s.", "By Löwdin's projections in our DFT code, Au1's d orbitals hold 8.80 electrons, and dxy + dx²−y² − (dxz + dyz)/2 − dz² is −0.93, with z along the axis of Vzz; Au2's d orbitals hold 8.80 electrons, and dxy + dx²−y² − (dxz + dyz)/2 − dz² is −0.94, with z along the axis of Vzz; Au3's d orbitals hold 8.81 electrons, and dxy + dx²−y² − (dxz + dyz)/2 − dz² is −0.91, with z along the axis of Vzz. These counts move charge from anions to cations, so they compare only between sites with like neighbours, and to about 0.03 electron. A positive imbalance makes Vzz more positive, but uneven p orbitals, which aren't counted, often outweigh it.", "The isomer shift is against a source in Pt, from the density at the nucleus by a straight line that is fitted to the measured shifts of 12 sites. It misses those by nearly a fifth of their range, so the shift isn't given as a value. Any hyperfine field from the 4f moments of Er is left out.", "The remaining notes are on the crystal's structure and ground state.", "The ground state's band edges weren't searched for again with spin–orbit coupling, so its gap with that may be too wide."]}, "run_times": {"this_property": ["Our DFT code, r²SCAN single point with electric field gradients (56 atoms, 48 k-points): 34 s on 16 vCPUs (Intel Xeon).", "Our DFT code, r²SCAN single point (56 atoms, 48 k-points): 89 s on 16 vCPUs (AMD EPYC).", "Together these used 33 vCPU-minutes."]}}